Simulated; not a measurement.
{"formula": "BaGeB2S6", "space_group": "P1", "property": "band gap under pressure", "method": {"name": "r²SCAN, from cells of slightly less and more volume with the shape and atoms relaxed, at 0 K", "program": "dft", "known_error": "In our tests of r²SCAN on nine mostly stiff crystals without moments, the gap's dE/d ln V was on average 1.0 eV from the measured one and its dE/dP 7 meV per GPa, though a soft crystal's error per GPa can be many times that."}, "notes": ["The remaining notes are on the crystal's structure and ground state.", "The gap in r²SCAN is typically 20 to 30% too narrow, by our tests."], "caution": "Some of these results are doubtful; see the notes after them.", "values": {"gap_slope_with_pressure_meV_per_GPa": -9.2, "gap_slope_with_log_volume_eV": 0.44, "least_direct_gap_slope_with_log_volume_eV": 0.29, "hydrostatic_bulk_modulus_GPa": 47.6}, "structure": {"cell": {"a": 5.808, "b": 5.972, "c": 6.098, "alpha": 103.01, "beta": 98.23, "gamma": 100.74}, "sites": [["Ba", "1a", 0, 0, 0], ["Ge", "1a", 0.5357, 0.7843, 0.3986], ["B", "1a", 0.3787, 0.5214, 0.799], ["B", "1a", 0.8047, 0.3826, 0.5618], ["S", "1a", 0.108, 0.2837, 0.5994], ["S", "1a", 0.2628, 0.562, 0.0903], ["S", "1a", 0.4233, 0.8278, 0.7372], ["S", "1a", 0.6011, 0.1292, 0.3068], ["S", "1a", 0.6758, 0.4229, 0.8352], ["S", "1a", 0.8702, 0.6635, 0.451]], "relaxed_in": "r²SCAN", "starting_structure": "a guess, made by putting other elements into another crystal's structure, and relaxing or resizing it with learned potentials"}, "ground_state": {"method": "r²SCAN", "program": "dft", "energy_above_hull_meV_per_atom": 0, "band_gap_eV": 2.89, "magnetic_order": "none"}, "notes_on_the_results": {"notes": ["With 2% less and more volume (steps of 0.02 in ln V), and the shape and atoms relaxed, the pressure changes by +1.00 and −0.90 GPa, which is a bulk modulus of 47.6 GPa. Each 1% of volume changes a by 0.25%, b by 0.36% and c by 0.42%, and the angles too.", "The r²SCAN gap changes by −10 meV when squeezed and by +8 meV when stretched, so dE/d ln V is 0.44 eV and dE/dP is −9.2 meV per GPa.", "The least direct gap changes by −7 meV when squeezed and by +4 meV when stretched, so its dE/d ln V is 0.29 eV and its dE/dP is −6.1 meV per GPa.", "A slope of under 1 eV in the volume is within the method's error, so even its sign is unsure."]}, "run_times": {"this_property": ["r²SCAN relaxation in a fixed cell, 9 runs (10 atoms, 210 k-points): from 20 s (2 steps) to 50 s (5 steps) on 16 vCPUs (AMD EPYC), summing to 4.7 min.", "r²SCAN single point with band energies, 2 runs (10 atoms, 48 k-points, bands at 96 k-points): 7 to 10 s each on 16 vCPUs (AMD EPYC).", "r²SCAN single point with band energies (10 atoms, 48 k-points, bands at 81 k-points): 27 s on 4 vCPUs (AMD EPYC).", "Together these used 82 vCPU-minutes."]}}